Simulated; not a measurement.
{"film": "amorphous In–Ga–Zn oxide (In:Ga:Zn = 1:3:2)", "defect": "one added H", "series": "Added H atoms in amorphous In–Ga–Zn oxide (In:Ga:Zn = 1:3:2), from site to site", "method": "Plane-wave PAW DFT in our DFT code, at the one k-point (¼, ¼, ¼) and at the film's own fixed lattice. r²SCAN found the structures, with the middle of a smooth cutoff at 330 eV in the searches and then at 540 eV. HSE06, DD-PBE0 and HISS are single points at those structures, at 510 eV. DD-PBE0 has 1/ε∞ = 0.294 of exact exchange, by the film's calculated ε∞, and HISS is a double range-separated hybrid. An even number of electrons was relaxed without spin, and then tested for a lower magnetic state in r²SCAN, but in the hybrids only at saddles with a narrow gap. \"HSE06, relaxed\" is no single point, but has each structure converged again in HSE06. At each charge DFT relaxed starting structures about the site, and for a full shell that stayed there a learned potential proposed more. The lowest form at the site was taken, which needn't be the lowest in the cell. Where hops were searched, it then settled, step by step, into any lower minimum that it reaches with its electrons kept, either over less than 0.2 eV or, if that minimum is no hop away, by a way no higher than its lowest hop. Values are for the settled form unless they say otherwise. H was searched throughout one sphere, of radius 3.5 Å about an O, so its forms lie at different places. At +1 it's a hydroxyl. At −1 it was searched as H⁻ on metal, and separately as a hydroxyl beside two electrons that metals trap within 4.2 Å of the H, and a level takes the lower of those in each method unless it says otherwise. That second search mostly began by drawing two metals together as the O between them made way. It had no learned potential, hops or settling, so how fast its form arises is unknown, and charge 0 wasn't started from it. A hop moves an O or H by over 1.5 Å to another site, or changes what an H is bonded to. It keeps any trapped electrons at every minimum and saddle on its way, and in r²SCAN has a barrier back of at least 0.15 eV. Its barrier is r²SCAN's highest saddle over the start, with no zero-point energy or correction for images. Where it has several, those within 0.1 eV of that one were tested too, and some lower ones, as where its prefactor is large. Its rate adds the waiting time over any of them that lengthens the wait by a quarter or more in some method. An untested one may still be the slowest. A rate is along that one way, and counts no time in any minimum but the start. A hop's end may fall further. A single hop may be undone, so these aren't the activation energies of diffusion. Climbing-image nudged elastic bands (NEBs) ran towards the likeliest neighbouring minima. A saddle was sought at each hump, and any that converged was relaxed down both sides, until saddles, or NEBs with no hump, joined the two ends, or a few rounds had run. The lowest hops found are given, with each sort of end in turn. Rates are from harmonic transition-state theory with quantum modes and no thermal expansion, times Skodje and Truhlar's tunnelling factor for a parabolic barrier. A prefactor is one saddle's rate divided by exp(−barrier/kT), so it includes the zero-point energy, which the barrier leaves out. Every method's rate has r²SCAN's prefactor, in which any other mode within 15 cm⁻¹ of zero counts as 15. The modes are the whole cell's, at the lower cutoff. Structures and charges are r²SCAN's. In, Ga and Zn count as bonded to O within 2.65, 2.35 and 2.5 Å, and to H within 2.45, 2.2 and 2.25. A bond to O is broken or made if it passes that by 0.15 Å on both sides. Coordinates are in Å from the O, the vacant site, the H or the middle of two H.", "film's_making": "The film is modelled by 8 cubic, periodic and stoichiometric cells of 168 atoms, with no surface and no hydrogen of their own. A learned potential cooled each from a melt, at 10 K/ps from 1,900 to 700 K, at no pressure. r²SCAN relaxed the cells to zero pressure, though a cube keeps a shear stress of about 1 GPa, and aged them: it put a vacancy (neutral, and +2) or a proton at each O, or a hydride beside each metal atom, relaxed, undid that and relaxed again, and kept any form that was over 0.04 eV lower with no O–O or metal–metal bond. A wider search can still find lower ones. A sputtered or ALD film isn't made so, and its structure may differ.", "known_errors": "At 34 sites r²SCAN's search was repeated with twice the effort and another seed. Of their 50 lowest barriers, 37 stayed within 0.05 eV. The rest moved by a median of 24%, and three several-fold, mostly as the defect began in another form. At the full cutoff and with opposite finite differences, 12 hops' r²SCAN prefactors moved by 0.08 of a decade (root mean square; 20%), but the harmonic approximation itself wasn't tested. Converged again in cells eight times as large, in r²SCAN at the lower cutoff, 61 barriers moved by 0.10 eV (root mean square; 12% of their mean), and most where the defect rearranges the film widely. Nine more had saddles whose filled level lay over r²SCAN's conduction edge or within 0.3 eV of it, and at least four of those ionised. Even with their electrons kept at the defect, the nine fell by 25% on average (17% in HSE06 at those structures), and two by over 75%. At the same structures, 31 r²SCAN barriers differed in VASP by 0.05 eV (root mean square; 6%). Against the RPA at the same structures, 36 barriers of defects with H were on average 12% lower in r²SCAN, and 7 to 8% in HSE06 and DD-PBE0, while HISS's scattered by 12%. For 24 of bare vacancies, the root mean square difference was 5% in HSE06 and DD-PBE0, 10% in r²SCAN and 14% in HISS. ", "lab_check": "We found no measurement of single hops in a film, or of H⁻'s, so only H⁺'s long-range diffusion was tested. For H⁺ in crystalline In₂O₃, HSE06's diffusivity at 450 °C was 6 times the measured one, within our bar of 30 times, but its activation energy was 44% (0.21 eV) too high, which misses our bar of 25%. In amorphous InGaZnO₄, HSE06's diffusivity (a geometric mean of eight cells) was off from four measured ones by a factor of 12 (from the logarithms' root mean square), within the bar of 30, being about 12 times too low at 100 °C and 19 times too high at 400. Its activation energy was 54% (0.44 eV) over the slope through those four, which misses the bar of 25%, and the other methods' were 46 to 68% over. The search was widened after the first comparison, in which HSE06 had a factor of 14 and 61%. The four are from one study, by way of a later paper's figure, of films rich in H whose ratio we took to be 1:1:1, and don't lie on one line: deuterium's slope up to 200 °C is 0.89 eV, and H's from 300 °C is 1.29. In crystalline ZnO, where we set no bar as measured slopes disagree, HSE06's diffusivity at 300 °C was about 85 times two measured ones, which traps may lower. Models of films' anneals and transistors' drift that were built on like calculations have missed their tests against measurements.", "cell": {"atoms": "In12 Ga36 Zn24 O96", "side_Å": 12.93, "film's_density_g/cm³": 5.48}, "site": "cell 7, site 104, an O that was chosen at random, apart from its cell's others", "charges": [{"charge": "+1", "start": {"hydrogen_is": "a hydroxyl", "hydrogen": [{"nearest_O_Å": 0.975, "next_O_Å": 2.18, "between_those_O_Å": 3.13, "nearest_O's_metals": "Ga at 1.91 Å (4 O), Zn at 2.02 Å (4 O), In at 2.53 Å (5 O)", "Bader_charge_e": 0.61}]}, "search": "16 relaxations at neighbouring places, 31 NEBs and 32 saddles", "hops": [{"hop": "the proton moves to another O", "saddles_on_the_way": 2, "H_moves_Å": [3.85], "film's_change": {"furthest_move": "O by 0.36 Å"}, "saddle": {"its_unstable_mode_moves_most": "H", "hydrogen": [{"nearest_O_Å": 1.222, "next_O_Å": 1.26, "between_those_O_Å": 2.42, "nearest_O's_metals": "Ga at 1.87 Å (4 O), Zn at 1.96 Å (4 O), In at 2.28 Å (6 O)", "Bader_charge_e": 0.59}], "atoms_within_3.5_Å_of_the_moving_H_xyz": "H 0.00 0.00 0.00; O 0.09 0.05 -1.22; O -0.01 0.50 1.16; In -0.26 2.11 -0.30; Zn 1.56 -0.50 1.76; Ga -1.67 -0.07 -1.85; Zn 1.94 -0.49 -1.59; O -2.21 1.33 -0.78; O 2.73 -0.13 0.21; Zn -1.21 0.10 2.71; O -2.53 -0.82 1.62; O -2.36 -1.69 -1.35; O 1.69 2.55 -0.95; O 1.46 -2.45 -1.52; Ga -2.34 -2.30 0.42; O 1.48 -2.52 1.80", "imaginary_wavenumber_cm⁻¹": 1089}, "end": {"hydrogen_is": "a hydroxyl", "hydrogen": [{"nearest_O_Å": 0.971, "next_O_Å": 2.21, "between_those_O_Å": 2.78, "nearest_O's_metals": "Zn at 2.01 Å (4 O), Zn at 2.10 Å (4 O), In at 2.29 Å (6 O)", "Bader_charge_e": 0.56}]}, "end_over_the_start_eV": {"r²SCAN": 0.3, "HSE06": 0.31, "DD-PBE0": 0.31, "HISS": 0.32, "HSE06, relaxed": 0.31}, "barrier_eV": {"r²SCAN": 0.78, "HSE06": 0.84, "DD-PBE0": 0.87, "HISS": 0.98, "HSE06, relaxed": 0.84}, "barrier's_range_across_methods": {"eV": 0.2, "percent_of_their_mean": 23}, "zero-point_change_eV": -0.13, "rates": {"100 °C": {"prefactor_THz": 160.0, "log10_of_the_rate_per_second": {"r²SCAN": 3.6, "HSE06": 2.9, "DD-PBE0": 2.4, "HISS": 1.0, "HSE06, relaxed": 2.9}, "range_in_decades": 2.7, "H's_rate_over_D's": 5.5}, "250 °C": {"prefactor_THz": 38.0, "log10_of_the_rate_per_second": {"r²SCAN": 6.0, "HSE06": 5.5, "DD-PBE0": 5.2, "HISS": 4.1, "HSE06, relaxed": 5.5}, "range_in_decades": 1.9, "H's_rate_over_D's": 3.2}, "400 °C": {"prefactor_THz": 19.0, "log10_of_the_rate_per_second": {"r²SCAN": 7.4, "HSE06": 7.0, "DD-PBE0": 6.7, "HISS": 5.9, "HSE06, relaxed": 7.0}, "range_in_decades": 1.5, "H's_rate_over_D's": 2.5}}}, {"hop": "the proton moves to another O", "saddles_on_the_way": 3, "H_moves_Å": [3.4], "film's_change": {"furthest_move": "O by 0.55 Å", "move_over_0.5_Å": "1 O"}, "saddle": {"its_unstable_mode_moves_most": "H", "hydrogen": [{"nearest_O_Å": 1.237, "next_O_Å": 1.26, "between_those_O_Å": 2.49, "nearest_O's_metals": "Ga at 1.93 Å (4 O), Ga at 1.93 Å (4 O), Zn at 2.28 Å (4 O)", "Bader_charge_e": 0.62}], "atoms_within_3.5_Å_of_the_moving_H_xyz": "H 0.00 0.00 0.00; O -1.20 0.31 0.03; O 1.21 -0.30 -0.15; Ga 1.21 -1.21 -1.77; Ga -1.17 2.11 -0.66; Ga -1.89 -0.15 1.77; O -0.21 -0.36 -2.57; O 0.56 2.59 -0.49; Zn -1.97 -0.80 -1.81; Zn 2.23 1.79 -0.38; In 2.25 -1.34 1.37; O -1.02 -1.64 2.33; O 1.62 -0.33 3.02", "imaginary_wavenumber_cm⁻¹": 988}, "end": {"hydrogen_is": "a hydroxyl", "hydrogen": [{"nearest_O_Å": 0.995, "next_O_Å": 1.88, "between_those_O_Å": 2.87, "nearest_O's_metals": "Ga at 1.96 Å (4 O), Ga at 1.97 Å (4 O), Zn at 2.48 Å (4 O)", "Bader_charge_e": 0.63}]}, "end_over_the_start_eV": {"r²SCAN": 0.79, "HSE06": 0.82, "DD-PBE0": 0.84, "HISS": 0.89, "HSE06, relaxed": 0.81}, "barrier_eV": {"r²SCAN": 1.0, "HSE06": 1.06, "DD-PBE0": 1.11, "HISS": 1.21, "HSE06, relaxed": 1.06}, "barrier's_range_across_methods": {"eV": 0.22, "percent_of_their_mean": 20}, "zero-point_change_eV": -0.14, "rates": {"100 °C": {"prefactor_THz": 470.0, "log10_of_the_rate_per_second": {"r²SCAN": 1.2, "HSE06": 0.3, "DD-PBE0": -0.4, "HISS": -1.7, "HSE06, relaxed": 0.3}, "range_in_decades": 2.9, "H's_rate_over_D's": 4.4}, "250 °C": {"prefactor_THz": 130.0, "log10_of_the_rate_per_second": {"r²SCAN": 4.5, "HSE06": 3.9, "DD-PBE0": 3.4, "HISS": 2.4, "HSE06, relaxed": 3.9}, "range_in_decades": 2.1, "H's_rate_over_D's": 3.0}, "400 °C": {"prefactor_THz": 66.0, "log10_of_the_rate_per_second": {"r²SCAN": 6.3, "HSE06": 5.9, "DD-PBE0": 5.5, "HISS": 4.7, "HSE06, relaxed": 5.9}, "range_in_decades": 1.6, "H's_rate_over_D's": 2.4}}}, {"hop": "the proton moves to another O", "saddles_on_the_way": 4, "H_moves_Å": [5.21], "film's_change": {"furthest_move": "Zn by 0.59 Å", "move_over_0.5_Å": "1 Zn and 1 Ga", "bonds_broken": "1 Ga–O and 1 Zn–O", "bonds_made": "1 Zn–O"}, "saddle": {"its_unstable_mode_moves_most": "H", "hydrogen": [{"nearest_O_Å": 1.182, "next_O_Å": 1.32, "between_those_O_Å": 2.5, "nearest_O's_metals": "Ga at 1.86 Å (4 O), In at 2.13 Å (5 O), Zn at 2.37 Å (4 O)", "Bader_charge_e": 0.62}], "atoms_within_3.5_Å_of_the_moving_H_xyz": "H 0.00 0.00 0.00; O -1.03 0.26 0.51; O 1.16 -0.20 -0.59; Ga -2.19 -0.29 -0.84; O -1.02 0.23 -2.15; Ga 2.36 -0.10 0.81; Ga 0.10 1.74 -1.94; O 1.06 -0.12 2.40; In -0.96 -0.62 2.45; O 0.50 2.67 -0.40; Zn -1.16 2.62 0.61; In 1.56 -1.70 -2.07; O 2.56 1.74 1.30; O -2.57 -2.05 -0.86; Zn 1.13 1.85 2.70", "imaginary_wavenumber_cm⁻¹": 840}, "end": {"hydrogen_is": "a hydroxyl", "hydrogen": [{"nearest_O_Å": 0.983, "next_O_Å": 1.77, "between_those_O_Å": 2.63, "nearest_O's_metals": "Ga at 1.86 Å (5 O), In at 2.15 Å (6 O)", "Bader_charge_e": 0.62}]}, "end_over_the_start_eV": {"r²SCAN": 0.35, "HSE06": 0.39, "DD-PBE0": 0.39, "HISS": 0.4, "HSE06, relaxed": 0.39}, "barrier_eV": {"r²SCAN": 1.03, "HSE06": 1.09, "DD-PBE0": 1.13, "HISS": 1.23, "HSE06, relaxed": 1.05}, "barrier's_range_across_methods": {"eV": 0.2, "percent_of_their_mean": 18}, "zero-point_change_eV": -0.13, "other_saddles_that_slow_it": [{"over_r²SCAN's_highest_eV": {"r²SCAN": -0.15, "HSE06": -0.15, "DD-PBE0": -0.17, "HISS": -0.2}, "imaginary_wavenumber_cm⁻¹": 88, "zero-point_change_eV": -0.03, "prefactor_THz": {"100 °C": 3.0, "250 °C": 2.8, "400 °C": 2.7}}], "rates": {"100 °C": {"prefactor_THz": 200.0, "log10_of_the_rate_per_second": {"r²SCAN": 0.3, "HSE06": -0.7, "DD-PBE0": -1.1, "HISS": -2.4, "HSE06, relaxed": -0.1}, "range_in_decades": 2.6, "H's_rate_over_D's": 3.0}, "250 °C": {"prefactor_THz": 62.0, "log10_of_the_rate_per_second": {"r²SCAN": 3.7, "HSE06": 3.0, "DD-PBE0": 2.7, "HISS": 1.8, "HSE06, relaxed": 3.4}, "range_in_decades": 1.8, "H's_rate_over_D's": 2.1}, "400 °C": {"prefactor_THz": 33.0, "log10_of_the_rate_per_second": {"r²SCAN": 5.6, "HSE06": 5.1, "DD-PBE0": 4.8, "HISS": 4.2, "HSE06, relaxed": 5.3}, "range_in_decades": 1.4, "H's_rate_over_D's": 1.7}}, "notes": ["Its rates, and H's over D's (in r²SCAN), count the other saddle given too, while the barrier and the prefactor beside them are those of r²SCAN's highest alone. A height over it is from single points at both saddles, as the search left them, with spin tested only at a narrow gap. Relaxed HSE06 takes HSE06's."]}]}, {"charge": "−1", "start": {"hydrogen_is": "H on metal", "hydrogen": [{"nearest_O_Å": 2.451, "its_metals": "Ga at 1.75 Å (4 O), Zn at 1.81 Å (4 O)", "Bader_charge_e": -0.49}]}, "search": "22 relaxations at neighbouring places, 12 NEBs and 17 saddles", "ionising": "It can give electrons to the conduction band, as it becomes a hydroxyl. In r²SCAN the lowest such way found has its top 1.69 eV over the start. That is only an upper bound, and has no rate, since the band lies well over its true edge at this k-point.", "hops": [{"hop": "H moves among the metals", "saddles_on_the_way": 1, "H_moves_Å": [3.36], "film's_change": {"furthest_move": "O by 0.73 Å", "move_over_0.5_Å": "1 O", "bonds_broken": "1 Ga–O and 1 Zn–O"}, "saddle": {"its_unstable_mode_moves_most": "H", "hydrogen": [{"nearest_O_Å": 2.415, "its_metals": "Zn at 1.61 Å (3 O)", "Bader_charge_e": -0.43}], "atoms_within_3.5_Å_of_the_moving_H_xyz": "H 0.00 0.00 0.00; Zn 1.13 -1.04 -0.48; O -0.15 1.00 2.19; In -1.03 -0.95 2.18; O -0.13 -2.42 -1.03; Ga -0.94 2.23 1.13; O -1.93 -0.10 -2.00; O 2.56 -0.94 0.85; Zn -0.95 1.52 -2.31; O -0.88 2.72 -0.67; O 1.93 -0.71 -2.33; Ga -1.16 -1.67 -2.41; O -2.89 -0.95 1.06; Zn 1.54 0.40 2.90; O -2.74 1.71 1.28; Ga 2.32 1.07 -2.40", "imaginary_wavenumber_cm⁻¹": 295}, "end": {"hydrogen_is": "H on metal", "hydrogen": [{"nearest_O_Å": 2.386, "its_metals": "In at 1.79 Å (5 O)", "Bader_charge_e": -0.43}]}, "end_over_the_start_eV": {"r²SCAN": -0.06, "HSE06": -0.13, "DD-PBE0": -0.17, "HISS": -0.31}, "barrier_eV": {"r²SCAN": 0.56, "HSE06": 0.53, "DD-PBE0": 0.5, "HISS": 0.36, "HSE06, relaxed": 0.54}, "barrier's_range_across_methods": {"eV": 0.2, "percent_of_their_mean": 41}, "zero-point_change_eV": 0.03, "rates": {"100 °C": {"prefactor_THz": 8.0, "log10_of_the_rate_per_second": {"r²SCAN": 5.4, "HSE06": 5.8, "DD-PBE0": 6.2, "HISS": 8.1, "HSE06, relaxed": 5.7}, "range_in_decades": 2.7, "H's_rate_over_D's": 1.5}, "250 °C": {"prefactor_THz": 9.7, "log10_of_the_rate_per_second": {"r²SCAN": 7.6, "HSE06": 7.9, "DD-PBE0": 8.2, "HISS": 9.6, "HSE06, relaxed": 7.8}, "range_in_decades": 1.9, "H's_rate_over_D's": 1.4}, "400 °C": {"prefactor_THz": 11.0, "log10_of_the_rate_per_second": {"r²SCAN": 8.9, "HSE06": 9.1, "DD-PBE0": 9.3, "HISS": 10.4, "HSE06, relaxed": 9.0}, "range_in_decades": 1.5, "H's_rate_over_D's": 1.3}}, "notes": ["At the end, relaxing in HSE06 led to another structure, with a move of 0.6 Å, so that has no value."]}, {"hop": "H moves among the metals", "saddles_on_the_way": 1, "H_moves_Å": [3.08], "film's_change": {"furthest_move": "O by 0.78 Å", "move_over_0.5_Å": "2 O and 1 Zn", "bonds_broken": "1 Ga–O", "bonds_made": "1 Zn–O"}, "saddle": {"its_unstable_mode_moves_most": "H", "hydrogen": [{"nearest_O_Å": 2.529, "its_metals": "Zn at 1.69 Å (4 O)", "Bader_charge_e": -0.47}], "atoms_within_3.5_Å_of_the_moving_H_xyz": "H 0.00 0.00 0.00; Zn -0.96 0.43 -1.33; Ga -1.06 1.04 1.71; O -1.55 1.99 0.12; O -0.23 -0.34 2.57; O 0.78 0.90 -2.42; Ga 2.20 0.02 -1.67; O -2.16 -1.18 -1.26; O 2.84 0.89 -0.23; Zn 1.50 -2.66 0.00; O 1.92 -1.80 -1.70; O -0.28 -3.34 -0.13; Ga -1.28 -2.69 -1.61; Ga -0.52 3.40 -0.51", "imaginary_wavenumber_cm⁻¹": 173}, "end": {"hydrogen_is": "H on metal", "hydrogen": [{"nearest_O_Å": 2.594, "its_metals": "Ga at 1.57 Å (4 O)", "Bader_charge_e": -0.39}]}, "end_over_the_start_eV": {"r²SCAN": -0.03, "HSE06": -0.01, "DD-PBE0": -0.01, "HISS": -0.08, "HSE06, relaxed": -0.02}, "barrier_eV": {"r²SCAN": 0.59, "HSE06": 0.62, "DD-PBE0": 0.62, "HISS": 0.61, "HSE06, relaxed": 0.62}, "barrier's_range_across_methods": {"eV": 0.04, "percent_of_their_mean": 6}, "zero-point_change_eV": -0.02, "rates": {"100 °C": {"prefactor_THz": 12.0, "log10_of_the_rate_per_second": {"r²SCAN": 5.2, "HSE06": 4.7, "DD-PBE0": 4.7, "HISS": 4.8, "HSE06, relaxed": 4.7}, "range_in_decades": 0.5, "H's_rate_over_D's": 1.4}, "250 °C": {"prefactor_THz": 11.0, "log10_of_the_rate_per_second": {"r²SCAN": 7.4, "HSE06": 7.1, "DD-PBE0": 7.1, "HISS": 7.1, "HSE06, relaxed": 7.1}, "range_in_decades": 0.4, "H's_rate_over_D's": 1.2}, "400 °C": {"prefactor_THz": 11.0, "log10_of_the_rate_per_second": {"r²SCAN": 8.7, "HSE06": 8.4, "DD-PBE0": 8.4, "HISS": 8.4, "HSE06, relaxed": 8.4}, "range_in_decades": 0.3, "H's_rate_over_D's": 1.2}}}]}], "note_on_the_runs": "A run of rough relaxations has up to four, with the time of all and the steps of the longest.", "run_times": ["rough r²SCAN relaxations of a search, in our DFT code, 10 runs (169 atoms): 147 to 581 s each on 8 vCPUs (AMD EPYC).", "rough r²SCAN bands, with their saddles and descents, in our DFT code, 43 runs (169 atoms): 99 to 2,722 s each on 8 vCPUs (AMD EPYC, Intel Xeon).", "r²SCAN saddle search and single point, in our DFT code, 6 runs (169 atoms): 243 to 698 s each on 8 vCPUs (AMD EPYC).", "single points in HSE06, DD-PBE0, HISS, with the search for lower states, in our DFT code, 9 runs (169 atoms): 38 to 65 s each on one H200.", "HSE06 saddle search and single point, in our DFT code, 5 runs (169 atoms): 27 to 57 s each on one H200.", "r²SCAN relaxation and single point, in our DFT code, 5 runs (169 atoms): 198 to 286 s each on 8 vCPUs (AMD EPYC).", "HSE06 relaxation and single point, in our DFT code, 5 runs (169 atoms): 19 to 30 s each on one H200.", "the whole cell's rough r²SCAN force constants, by finite differences, in our DFT code, 7 runs (169 atoms): 164 to 195 s each on one H200.", "single points in HSE06, DD-PBE0, HISS, with the search for lower states, in our DFT code (169 atoms): 40 s on one H100.", "the whole cell's rough r²SCAN force constants, by finite differences, in our DFT code (169 atoms): 191 s on one H100.", "single points in r²SCAN, HSE06, DD-PBE0, HISS, with the search for lower states, in our DFT code, 2 runs (169 atoms): 46 to 51 s each on one H100."]}